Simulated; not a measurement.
{"formula": "Cs2RbKI4", "space_group": "P2/m", "property": "electric field gradients and quadrupole couplings", "method": {"name": "r²SCAN+rVV10", "program": "dft", "known_error": "In our tests on 74 crystals, 83 quadrupole couplings of various elements lay typically 10% from the measured ones, and within 25% four times in five, though small ones can be far off."}, "notes": ["The gradients are for atoms at rest. Vzz is the tensor's principal value of largest size. A coupling is the size of eQVzz/h, for the isotope's tabulated quadrupole moment Q (Stone, IAEA, INDC(NDS)-0833, 2021). A site's number counts its element's sites in the structure's order.", "Spin–orbit coupling is left out, which can move the gradients at and beside I. In our tests it moved some heavy elements' by next to nothing, and Bi's in Bi₂Se₃ by over half.", "The remaining notes are on the crystal's structure and ground state.", "The gap of a halide in r²SCAN+rVV10 is typically 25 to 35% too narrow, by our tests.", "With spin–orbit coupling a gap in r²SCAN+rVV10 is usually too narrow, so it needn't be nearer the real one than the gap without."], "structure": {"cell": {"a": 9.045, "b": 5.219, "c": 9.14, "beta": 109.23}, "sites": [["Cs", "1a", 0, 0, 0], ["Cs", "1e", 0.5, 0.5, 0], ["Rb", "1f", 0, 0.5, 0.5], ["K", "1g", 0.5, 0, 0.5], ["I", "2m", 0.2492, 0, 0.7309], ["I", "2n", 0.2627, 0.5, 0.2724]], "relaxed_in": "r²SCAN+rVV10", "starting_structure": "a calculated one from the Alexandria database"}, "values": {"sites": {"Cs1": {"Vzz_1e21_V_per_m2": -2.05, "asymmetry": 0.31, "isotope": "133Cs", "quadrupole_coupling_size_MHz": 0.17, "highest_NQR_line_MHz": 0.036}, "Cs2": {"Vzz_1e21_V_per_m2": -2.53, "asymmetry": 0.28, "isotope": "133Cs", "quadrupole_coupling_size_MHz": 0.21, "highest_NQR_line_MHz": 0.045}, "Rb": {"Vzz_1e21_V_per_m2": 0.95, "asymmetry": 0.38, "isotope": "87Rb", "quadrupole_coupling_size_MHz": 3.06, "highest_NQR_line_MHz": 1.57}, "K": {"Vzz_1e21_V_per_m2": 0.28, "asymmetry": 0.31, "isotope": "39K", "quadrupole_coupling_size_MHz": 0.414, "highest_NQR_line_MHz": 0.21}, "I1": {"Vzz_1e21_V_per_m2": 1.74, "asymmetry": 0.11, "Vzz_axis": "along its bonds to Cs and K", "isotope": "127I", "quadrupole_coupling_size_MHz": 29.0, "highest_NQR_line_MHz": 8.68}, "I2": {"Vzz_1e21_V_per_m2": -1.75, "asymmetry": 0.22, "Vzz_axis": "along its bonds to Cs and Rb", "isotope": "127I", "quadrupole_coupling_size_MHz": 29.1, "highest_NQR_line_MHz": 8.63}}}, "ground_state": {"method": "r²SCAN+rVV10", "program": "dft", "energy_above_hull_meV_per_atom": 26, "magnetic_order": "none"}, "notes_on_the_results": {"notes": ["By Löwdin's projections, I1's p orbital along the axis of Vzz holds 1.86 electrons, and the two across it 1.86 each on average; I2's p orbital along the axis of Vzz holds 1.86 electrons, and the two across it 1.86 each on average. These counts move charge from anions to cations, so they compare only between sites with like neighbours, and to about 0.03 electron. In our tests an imbalance of under 0.2 electron followed the gradient poorly."]}, "run_times": {"this_property": ["r²SCAN+rVV10 single point with electric field gradients (8 atoms, 96 k-points): 36 s on 4 vCPUs (Intel Xeon).", "r²SCAN+rVV10 single point (8 atoms, 96 k-points): 44 s on 4 vCPUs (Intel Xeon).", "Together these used 5.3 vCPU-minutes."]}}